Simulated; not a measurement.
{"molecule": "FeCl(CO)3", "what": "The cross section and rate for the ionisation of tricarbonylchloroiron by electrons, with its polarisability, in the gas", "formula": "C3ClFeO3", "ligands": {"CO": "carbonyl"}, "about": "Each species is calculated as one molecule in vacuum, in its lowest form found. Molecules are chosen to fill series, and some have never been made.", "series": ["The ions of MCl(CO)3, in the gas", "The ions of Fe(CO)3X, in the gas", "The ions of FeClₙ(CO)3, in the gas", "The ions of FeCl(CO)ₙ, in the gas"], "method": {"structure": "The lowest form found of the neutral, a doublet, from starts that the learned potential OrbMol-v2 proposed. It was relaxed in ωB97X-D3(BJ), in PySCF.", "cross_section": "The binary-encounter-Bethe (BEB) model of Kim and Rudd (Phys. Rev. A 50, 3954), a formula with no fitted constant, on the binding and kinetic energies of Hartree–Fock orbitals from PySCF 2.15.1. Those are in def2-TZVP. The level with the largest share (72%) of the orbital that ωB97X-D3(BJ)'s ion lacks is moved to ωB97M-V's vertical ionisation energy, as is any that lies above that, and the others keep Hartree–Fock's energies, which are often too deep. The rates depend strongly on those levels, so they're rougher than the peak. It's the total over all the ions that a collision gives, but leaves out excitation followed by autoionisation. Orbitals of like energies are listed together. Atoms beyond Ne have that basis uncontracted, and SBKJC core potentials, after Huo and Kim (Chem. Phys. Lett. 319, 576). Ionisation from those cores is left out.", "on_G₀W₀'s_levels": "The same sum, on ωB97X-D3(BJ)'s orbitals in that basis, with their binding energies from PySCF's G₀W₀ (density-fitted, by analytic continuation), and with no level moved. Each estimates a band of the photoelectron spectrum, without spin–orbit coupling, though beyond about 20 eV a real band often breaks up into satellites. Levels that DFT puts deeper than 40 eV only keep DFT's energies, and are marked so. A level's make-up is Löwdin's, in the free atoms' orbitals. Each spin has levels of its own, which only roughly stand for the ion's multiplets.", "dipole_and_polarisability": "ωB97M-V without its VV10 term, in PySCF, with all electrons in x2c-TZVPPall and diffuse functions. The polarisability is the electronic part alone, from the dipole in small static fields."}, "checks_against_measurements": ["On 1 measured peak cross section of a transition metal's compound, BEB on Hartree–Fock's levels is off by 0.30 Å² (2.0%), but that is too few to judge. BEB on G₀W₀'s levels is off by 9.7%.", "The rates, and the cross sections away from the peak, aren't checked.", "On 23 measured first photoelectron bands of transition metals' compounds (mostly closed shells), G₀W₀ is off by a mean of 0.25 eV (2.6%) and at most 0.7 eV, which passes the limit of 5% that was set beforehand. Their deeper levels aren't checked.", "On 16 measured polarisabilities (of hydrides, halides, three metallocenes and OsO4), ωB97M-V is off by a mean of 0.31 Å³ (3.6%), which passes the limit of 6% that was set beforehand, as do its trends. It had no case like this one, so this counts as unchecked."], "doubts": ["Some of these results are doubtful; see the notes after them."], "vertical_ionisation_energy_eV": {"ωB97M-V": 8.44, "PBE0-D3(BJ)": 8.51, "r²SCAN-D4": 8.8, "B2GP-PLYP-D3(BJ)": 9.14, "CCSD(T)": 8.64}, "Hartree–Fock_orbitals_[binding_eV,kinetic_eV,electrons]": [[9.7, 87.9, 1], [10.1, 86.0, 1, "moved to the ionisation energy"], [10.7, 34.2, 1], [10.7, 39.0, 1], [11.7, 158.2, 1], [11.8, 65.6, 1], [11.9, 29.5, 2], [11.9, 86.7, 1], [13.4, 170.8, 1], [13.9, 162.1, 2], [14.7, 156.4, 1], [17.4, 56.9, 3], [17.6, 51.9, 1], [18.2, 53.8, 6], [18.5, 54.8, 5], [18.9, 51.8, 1], [19.8, 49.7, 1], [19.9, 59.3, 1], [22.6, 71.5, 4], [23.1, 63.9, 2], [27.4, 15.1, 2], [42.0, 78.2, 6], [70.4, 103.3, 1], [72.1, 102.7, 2], [75.8, 104.1, 3], [112.3, 56.0, 1], [115.9, 56.4, 1], [310.2, 436.1, 6], [563.0, 794.4, 6]], "BEB_cross_section_Å²": {"10 eV": 0.085, "12 eV": 0.411, "15 eV": 1.47, "20 eV": 3.4, "30 eV": 7.49, "50 eV": 11.6, "70 eV": 13.1, "100 eV": 13.5, "200 eV": 11.7, "500 eV": 7.49, "1000 eV": 4.71}, "its_peak": {"eV": 96, "Å²": 13.5}, "BEB_rate_coefficient_for_Maxwellian_electrons_m³_per_s": {"kT = 2 eV": {"value": 2.5e-16, "with_the_methods'_highest_and_lowest_ionisation_energies": [2.2e-16, 2.5e-16]}, "kT = 3 eV": {"value": 2e-15, "with_the_methods'_highest_and_lowest_ionisation_energies": [1.9e-15, 2e-15]}, "kT = 5 eV": {"value": 1.3e-14, "with_the_methods'_highest_and_lowest_ionisation_energies": [1.3e-14, 1.3e-14]}, "kT = 10 eV": {"value": 7.6e-14, "with_the_methods'_highest_and_lowest_ionisation_energies": [7.4e-14, 7.6e-14]}}, "on_G₀W₀'s_levels": {"G₀W₀_levels_[binding_eV,kinetic_eV,electrons,make-up]": [[8.5, 117.9, 1, "55% Fe 3d, 28% Cl 3p"], [8.7, 155.3, 1, "85% Fe 3d"], [8.9, 90.0, 1, "52% Cl 3p, 39% Fe 3d"], [9.2, 96.3, 1, "51% Cl 3p, 39% Fe 3d"], [9.4, 163.5, 1, "88% Fe 3d"], [9.6, 64.8, 1, "75% Cl 3p, 21% Fe 3d"], [9.7, 158.9, 1, "81% Fe 3d"], [10.7, 58.5, 1, "68% Cl 3p, 28% Fe 3d"], [10.7, 78.1, 1, "41% Cl 3p, 37% Fe 3d"], [10.7, 93.1, 1, "49% Fe 3d, 46% Cl 3p"], [10.9, 118.9, 1, "60% Fe 3d"], [11.4, 46.4, 1, "74% Cl 3p"], [11.5, 33.1, 1, "83% Cl 3p"], [15.4, 53.3, 2, "35% C 2s, 29% O 2p"], [15.5, 68.2, 2, "30% C 2s, 22% O 2p"], [16.5, 54.4, 4, "63% O 2p, 30% C 2p"], [17.0, 54.6, 8, "64% O 2p, 30% C 2p"], [17.3, 57.4, 2, "41% O 2p, 23% C 2p"], [19.7, 71.8, 4, "55% O 2p, 20% O 2s"], [20.1, 61.3, 2, "34% O 2p, 28% C 2s"], [23.4, 15.4, 2, "90% Cl 3s"], [35.8, 79.4, 6, "57% O 2s"], [62.1, 103.4, 1, "100% Fe 3p", "DFT's"], [64.0, 103.3, 4, "99% Fe 3p", "DFT's"], [64.6, 103.5, 1, "99% Fe 3p", "DFT's"], [99.1, 56.0, 2, "96% Fe 3s", "DFT's"], [283.7, 435.3, 6, "99% C 1s", "DFT's"], [526.1, 793.7, 6, "100% O 1s", "DFT's"]], "BEB_cross_section_Å²": {"10 eV": 0.198, "12 eV": 0.872, "15 eV": 2.14, "20 eV": 4.74, "30 eV": 9.53, "50 eV": 14.1, "70 eV": 15.7, "100 eV": 16.1, "200 eV": 13.9, "500 eV": 8.82, "1000 eV": 5.53}, "its_peak": {"eV": 93, "Å²": 16.1}, "BEB_rate_coefficient_for_Maxwellian_electrons_m³_per_s": {"kT = 2 eV": 4.3e-16, "kT = 3 eV": 3.1e-15, "kT = 5 eV": 1.9e-14, "kT = 10 eV": 9.8e-14}, "agreement": "Its first level, at 8.52 eV, is 1% above ωB97M-V's vertical ionisation energy. Its peak is 19% above that on Hartree–Fock's levels, and its rate at kT = 3 eV is 53% above theirs."}, "in_ωB97M-V": {"dipole_moment_D": 3.21, "mean_polarisability_Å³": 13.2}, "atoms_in_ωB97X-D3(BJ)_Å": "Fe 0.000 0.000 0.000; Cl -1.037 0.311 -1.946; C 1.212 -1.060 -0.952; O 1.920 -1.691 -1.563; C -1.325 1.092 0.743; O -2.141 1.754 1.153; C 0.835 -0.248 1.566; O 1.365 -0.403 2.562", "notes_on_the_results": {"doubts": ["The methods disagree on the spin of FeCl(CO)3: the quartet is lower in ωB97M-V, by up to 0.09 eV. The relaxed FeCl(CO)3 is taken as the doublet in every method."]}, "run_times": ["ωB97X-D3(BJ) relaxations of a neutral species, with its vibrations, and its single points in four functionals and with spin–orbit coupling, and its ions at that structure, its Hartree–Fock orbitals and its dipole in small fields, in PySCF (8 atoms): 3,546 s on 8 vCPUs (AMD EPYC).", "ωB97X-D3(BJ) single points of a neutral and its cation, with the neutral's Hartree–Fock orbitals and G0W0 levels, in PySCF (8 atoms): 204 s on 8 vCPUs (Intel Xeon)."]}